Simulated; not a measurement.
{"formula": "Tl2CeP2S7", "space_group": "P2_1/c", "property": "the band gap in LAK, TASK, mTASK or HLE17, semilocal stand-ins for a hybrid", "method": {"name": "a meta-GGA made for gaps, starting from the crystal as relaxed in r²SCAN+rVV10", "program": "VASP 6.6.1", "settings": {"functional": "TASK"}, "run_in": "TASK", "in_general": "Each meta-GGA is self-consistent on the ground state's structure and magnetic order, without spin–orbit coupling. Against measured gaps, our mean signed errors for s–p semiconductors and for insulators over 4.5 eV were: TASK +0.1 and −0.5 eV, mTASK +0.4 and +0.5, LAK −0.2 and −2.4, HLE17 −0.3 and −1.7, and r²SCAN −0.6 and −2.5. All were low for oxides with empty d shells, and TASK averaged −0.7 in oxides and fluorides. VASP gives the levels, and our own scripts find the band edges. Any check in GPAW calls Libxc through a wrapper of our own for LAK and HLE17, and makes some of its PAW files afresh.", "caveats": ["In an insulator, potentials of this kind put the f levels of Ce too near the Fermi level. So a real gap that involves them usually comes out too small, and is often missing where the shell holds electrons.", "With Tl, Pb or Bi, TASK's gaps lay 0.9 eV over the measured ones on average in our 15 tests, partly for want of spin–orbit coupling."]}, "notes": ["In an insulator, potentials of this kind put the f levels of Ce too near the Fermi level. So a real gap that involves them usually comes out too small, and is often missing where the shell holds electrons.", "With Tl, Pb or Bi, TASK's gaps lay 0.9 eV over the measured ones on average in our 15 tests, partly for want of spin–orbit coupling."], "structure": {"cell": {"a": 9.219, "b": 6.714, "c": 20.46, "beta": 107.95}, "sites": [["Tl", "4e", 0.1782, 0.0152, 0.3145], ["Tl", "4e", 0.2465, 0.5153, 0.4907], ["Ce", "4e", 0.3373, 0.0277, 0.6514], ["P", "4e", 0.034, 0.0074, 0.453], ["P", "4e", 0.4312, 0.5121, 0.334], ["S", "4e", 0.0494, 0.2445, 0.6005], ["S", "4e", 0.0734, 0.7484, 0.0997], ["S", "4e", 0.2178, 0.0003, 0.7661], ["S", "4e", 0.2622, 0.0229, 0.4885], ["S", "4e", 0.4111, 0.0577, 0.2175], ["S", "4e", 0.4486, 0.7458, 0.3994], ["S", "4e", 0.4758, 0.2376, 0.8935]], "relaxed_in": "r²SCAN+rVV10", "starting_structure": "a measured one from the Crystallography Open Database"}, "values": {"band_gap_in_TASK_in_eV": 0.74, "excess_of_the_least_direct_gap_over_the_band_gap_in_TASK_in_eV": 0.01}, "notes_on_the_results": {"notes": ["Band gap in TASK, by VASP, on the structure and in the magnetic order that r²SCAN+rVV10 gave: 0.74 eV, indirect, from a point near k = (0, 0.33, 0) to the zone-boundary point k = (0.5, 0, 0). Both edges belong to the majority spin. The least direct gap within one spin is 0.75 eV, at the zone-boundary point k = (0.5, 0, 0). Here k is in the reciprocal axes of the conventional cell.", "Band gap in r²SCAN+rVV10 itself, by our DFT code in the ground state: 0.92 eV, indirect, from a point near k = (0.17, 0.33, 0) to the zone-boundary point k = (0.5, 0, 0).", "Moments within atomic spheres in TASK: Ce 0.99 μB (r²SCAN+rVV10 has 0.99)."]}, "run_times": {"this_calculation": ["VASP, TASK ground state and band-edge search, including its r²SCAN start (48 atoms, 18 k-points, spin-polarised): 2.7 h on 60 vCPUs (Intel Xeon)."]}}